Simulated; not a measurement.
{"formula": "VCr2PtN", "space_group": "P4/mmm", "property": "magnetic moments under pressure", "method": {"name": "r²SCAN, from cells of slightly less and more volume with the shape and atoms relaxed, at 0 K", "program": "dft", "known_error": "In our tests of r²SCAN on three strongly magnetic metals, the net moment's fall with pressure was within 12% of the measured one in two of them, but three times too small in YFe₂, and in 29 crystals whose d ln m/d ln V was 1 or more, another meta-GGA found no magnetic order in half, and typically differed by a factor of two in the rest."}, "notes": ["r²SCAN can give V, Cr or Mn moments that are too large, or that the real metal lacks, and may then make it far too soft. In one test, on ten metals in which a third or more of the atoms were of those elements and had at least 1 μB, three bulk moduli were 24 to 43% below the measured ones, and the rest within 18%.", "The values leave out spin–orbit coupling.", "The remaining notes are on the crystal's structure and ground state.", "r²SCAN can give a metal moments that are too large, or that the real one lacks, and can choose the wrong order.", "r²SCAN puts the magnetic metals Cr, Fe and Co too low in energy beside many of their compounds, so this crystal's energy above the hull may be too high."], "caution": "Some of these results are doubtful; see the notes after them.", "structure": {"cell": {"a": 3.918, "c": 3.924}, "sites": [["V", "1a", 0, 0, 0], ["Cr", "2e", 0, 0.5, 0.5], ["Pt", "1c", 0.5, 0.5, 0], ["N", "1b", 0, 0, 0.5]], "relaxed_in": "r²SCAN", "starting_structure": "a calculated one from the Open Quantum Materials Database"}, "values": {"log_moment_slope_with_log_volume": 1.34, "hydrostatic_bulk_modulus_GPa": 208}, "ground_state": {"method": "r²SCAN", "program": "dft", "energy_above_hull_meV_per_atom": 81, "magnetic_order": "antiferromagnetic"}, "notes_on_the_results": {"notes": ["With 2% less and more volume (steps of 0.02 in ln V), and the shape and atoms relaxed, in the same magnetic order, the pressure changes by +4.36 and −3.97 GPa, which is a bulk modulus of 208 GPa. Each 1% of volume changes a by 0.34% and c by 0.32%.", "The integral of the spin density's size, which is 1.19 μB per atom, changes by −2.69% when squeezed and by +2.67% when stretched, so d ln m/d ln V is 1.34.", "Its elastic constants didn't settle whether the structure is mechanically stable, and these results are for it with its symmetry kept."]}, "run_times": {"this_property": ["r²SCAN relaxation in a fixed cell, 5 runs (5 atoms, 1,458 k-points, spin-polarised, 1 step): 11 to 27 s each on 16 vCPUs (Intel Xeon), summing to 74 s."]}}